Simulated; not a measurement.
{"conductor": "Al (fcc)", "boundary": "Σ85 (920)[001] symmetric tilt boundary", "disorientation_deg": 25.1, "series": ["The resistance of grain boundaries in Al (fcc): symmetric tilt about [001]", "The resistance of the Σ85 (920)[001] symmetric tilt boundary in cubic conductors"], "method": "Landauer transmission at zero bias between two semi-infinite perfect crystals, from plane-wave PAW DFT in our DFT code, in r²SCAN, PBEsol and LAK (the meta-GGA of Lebeda, Aschebrock and Kümmel), all on one structure. The junction's potential comes from a slab of 235 atoms, with about 15 Å or more of each crystal, k-points that span 38 Å or more, a Gaussian smearing of 0.1 eV and no search for lower electronic states. Each crystal's potential comes from a bulk run of its own. The plane waves fade out smoothly around 300 eV in r²SCAN, 300 eV in PBEsol and 570 eV in LAK. The conductance per area, G, is averaged over the electrons' energies at 300 K, with the atoms at rest, and is summed over 412 inequivalent k-points in r²SCAN, which the program refined. With G₁ and G₂ the perfect crystals' ballistic conductances, the specific resistance is 1/G − (1/G₁ + 1/G₂)/2, a formula that takes the arriving electrons' directions to be randomised. 1 fΩ m² is 10⁻¹⁵ Ω m². In r²SCAN, PBEsol and LAK we left out the program's second self-consistent run, at 300 K and on refined k-points.", "structure_found_by": "The clean boundary is flat, ordered and at 0 K. 1,437 trials on interatomic potentials, ranked by the learned potential PET-MAD, proposed its forms. r²SCAN relaxed the best in a periodic bicrystal, whose boundaries are about 15 Å apart, and this is the lowest that ended soundly, or the simplest that ties with it. It was then set between two perfect crystals at r²SCAN's lattice, which were held at the offset of that bicrystal's grains, and r²SCAN relaxed the 21 Å between them again, in a slab with about 7 Å or more of each.", "tests": "On 15 ordered grain boundaries in 11 conductors, 25 Å of each crystal in the slab changed the resistance by at most 0.5%. Relaxing a region about 10 Å thicker around each of those boundaries changed its resistance by at most 2%. As a second code, SIESTA with TBtrans repeated 200 of our smaller ordered boundaries in PBEsol, on the same structures and by the same formula. Of those, 95 had a guest, and 183 were drawn at random. It gave no result on 2 more. Our DFT code's whole resistance differed from SIESTA's by a median 1.3%, and by at most 20%.", "lab_check": "This method missed its lab check. As a share of what measured polycrystals show for each boundary crossed, which is itself uncertain by up to twofold, the median resistance of clean coincidence boundaries was about 90% in Al, 20% in Cu and 20% in Ni. Against less certain measurements it was about 50% in Au and 80% in Mo. Aluminium's coherent twin resisted 9 times as much as in its one measurement, in each of two programs. Earlier studies by this method missed too, as real boundaries in bulk metals resisted more than the calculated ones.", "results": {"r²SCAN": {"specific_resistance_fOhm_m2": 0.313, "conductance_per_fOhm_m2": 0.9955, "perfect_crystal's_ballistic_conductance_per_fOhm_m2": 1.45, "percent_of_channels_reflected": 31.2, "program's_estimate_of_the_k_sum's_error_in_the_conductance_percent": 0.6}, "PBEsol": {"specific_resistance_fOhm_m2": 0.283, "conductance_per_fOhm_m2": 1.067, "perfect_crystal's_ballistic_conductance_per_fOhm_m2": 1.53, "percent_of_channels_reflected": 30.2, "program's_estimate_of_the_k_sum's_error_in_the_conductance_percent": 0.8}, "LAK": {"specific_resistance_fOhm_m2": 0.321, "conductance_per_fOhm_m2": 0.9765, "perfect_crystal's_ballistic_conductance_per_fOhm_m2": 1.42, "percent_of_channels_reflected": 31.4, "program's_estimate_of_the_k_sum's_error_in_the_conductance_percent": 0.6}}, "range_across_methods_as_percent_of_their_mean": 12.5, "resistivity_that_one_such_boundary_across_a_line_every_10_nm_would_add_uOhm_cm": {"r²SCAN": 3.13, "PBEsol": 2.83, "LAK": 3.21}, "copper_calculated_likewise": {"boundary": "Σ85 (920)[001] symmetric tilt boundary", "specific_resistance_fOhm_m2": {"r²SCAN": 0.122, "PBEsol": 0.121, "LAK": 0.126}, "this_boundary's_over_that": {"r²SCAN": 2.6, "PBEsol": 2.3, "LAK": 2.5}}, "the_boundary": {"about": "In r²SCAN, for the clean boundary in the periodic bicrystal. A bond joins atoms within 3.41 Å. An atom is disturbed if its neighbours lie, as a root mean square, over a tenth of the shortest bond from their places in either grain.", "lattice_constants_A": [3.995, 3.995, 3.995], "energy_J_m2": 0.684, "excess_volume_A3_per_A2": 0.42, "repeat's_area_A2": 73.6, "the_boundary's_plane_is": "no mirror or glide plane", "disturbed_atoms_per_nm2": 27.2, "net_bonds_missing_per_nm2": 17.7, "shortest_distances_A": {"bicrystal": {"Al–Al": 2.58}, "bulk": {"Al–Al": 2.82}}}, "its_electrons": {"method": "r²SCAN", "percent_reflected_at_0.15_eV_below_the_Fermi_level_at_it_and_0.15_eV_above": [30, 31, 31]}, "structure": {"repeat_in_the_plane_A": [[3.9947, 0.0, 0.0], [-1.9973, 18.4145, 0.0]], "lower_crystal": {"fills_the_heights_below_A": 4.591, "vectors_A": [[-3.9947, 0.0, 0.0], [-1.9973, -18.4145, 0.0], [1.9973, 8.2323, 0.2166]], "atoms_A": [["Al", 0.999, 14.271, 7.733]]}, "atoms_between_A": [["Al", 0.999, 9.486, 4.707], ["Al", -0.999, 17.736, 4.918], ["Al", 2.996, 7.535, 5.137], ["Al", 0.999, 15.787, 5.347], ["Al", 0.999, 5.586, 5.572], ["Al", -0.999, 13.836, 5.776], ["Al", 2.996, 3.64, 6.009], ["Al", 0.999, 11.874, 6.21], ["Al", 0.999, 1.697, 6.435], ["Al", -0.999, 9.918, 6.638], ["Al", 0.999, 18.178, 6.867], ["Al", 0.999, 7.965, 7.085], ["Al", -0.999, 16.231, 7.289], ["Al", 2.996, 6.014, 7.522], ["Al", 0.999, 14.278, 7.709], ["Al", 0.999, 4.067, 7.96], ["Al", -0.999, 12.313, 8.14], ["Al", 2.996, 2.123, 8.411], ["Al", 0.999, 10.347, 8.584], ["Al", 0.999, 0.198, 8.83], ["Al", 2.996, 8.395, 9.027], ["Al", 0.999, 16.682, 9.244], ["Al", 0.999, 6.441, 9.475], ["Al", -0.999, 14.724, 9.64], ["Al", 2.996, 4.494, 9.917], ["Al", 0.999, 12.747, 10.062], ["Al", 0.999, 2.54, 10.377], ["Al", -0.999, 10.766, 10.516], ["Al", 2.996, 0.619, 10.856], ["Al", 0.999, 8.82, 11.0], ["Al", -0.999, 17.131, 11.221], ["Al", 2.996, 6.881, 11.432], ["Al", 0.999, 15.185, 11.579], ["Al", 0.999, 4.937, 11.848], ["Al", -0.999, 13.193, 11.942], ["Al", 2.996, 2.949, 12.358], ["Al", 0.999, 11.163, 12.448], ["Al", 0.999, 1.016, 12.892], ["Al", -0.999, 9.229, 13.024], ["Al", 0.999, 17.615, 13.349], ["Al", 0.999, 7.405, 13.423], ["Al", -0.999, 15.673, 13.508], ["Al", 2.996, 5.349, 13.747], ["Al", 0.999, 13.585, 13.796], ["Al", 0.999, 3.316, 14.249], ["Al", -0.999, 11.571, 14.254], ["Al", -0.999, 17.985, 15.491], ["Al", 2.996, 7.783, 15.517], ["Al", 0.999, 15.913, 15.52], ["Al", -0.999, 13.955, 15.521], ["Al", 0.999, 5.757, 15.519], ["Al", 0.999, 9.84, 15.66], ["Al", 2.996, 1.599, 15.907], ["Al", -0.999, 11.633, 16.834], ["Al", 0.999, 3.438, 16.873], ["Al", 0.999, 13.63, 17.263], ["Al", 2.996, 5.43, 17.316], ["Al", -0.999, 15.716, 17.52], ["Al", 0.999, 7.452, 17.615], ["Al", 0.999, 17.646, 17.691], ["Al", -0.999, 9.269, 18.027], ["Al", 0.999, 1.058, 18.126], ["Al", 0.999, 11.204, 18.615], ["Al", 2.996, 2.992, 18.699], ["Al", -0.999, 13.244, 19.121], ["Al", 0.999, 4.996, 19.224], ["Al", 0.999, 15.238, 19.466], ["Al", 2.996, 6.943, 19.626], ["Al", -0.999, 17.186, 19.806], ["Al", 0.999, 8.868, 20.06], ["Al", 2.996, 0.663, 20.199], ["Al", -0.999, 10.814, 20.538], ["Al", 0.999, 2.586, 20.662], ["Al", 0.999, 12.797, 20.993], ["Al", 2.996, 4.542, 21.138], ["Al", -0.999, 14.781, 21.41], ["Al", 0.999, 6.501, 21.589], ["Al", 0.999, 16.735, 21.803], ["Al", 2.996, 8.448, 22.027], ["Al", 0.999, 0.248, 22.211], ["Al", 0.999, 10.401, 22.47], ["Al", 2.996, 2.173, 22.635], ["Al", -0.999, 12.365, 22.915], ["Al", 0.999, 4.114, 23.092], ["Al", 0.999, 14.332, 23.341], ["Al", 2.996, 6.067, 23.532], ["Al", -0.999, 16.288, 23.76], ["Al", 0.999, 8.02, 23.972], ["Al", 0.999, 18.227, 24.182], ["Al", -0.999, 9.972, 24.411], ["Al", 0.999, 1.748, 24.608], ["Al", 0.999, 11.93, 24.842], ["Al", 2.996, 3.689, 25.04], ["Al", -0.999, 13.888, 25.275], ["Al", 0.999, 5.639, 25.478], ["Al", 0.999, 15.844, 25.701], ["Al", 2.996, 7.591, 25.911]], "upper_crystal": {"fills_the_heights_above_A": 26.028, "vectors_A": [[3.9947, 0.0, 0.0], [1.9973, 18.4145, 0.0], [-1.9973, -8.2323, 0.2166]], "atoms_A": [["Al", 0.999, 4.144, 23.103]]}}, "run_times": ["r²SCAN relaxation between two leads, in our DFT code (161 atoms): 11 s on one H100.", "r²SCAN transmission in our DFT code (235 atoms): 1,750 s on 32 vCPUs (Intel Xeon).", "PBEsol transmission in our DFT code (235 atoms): 1,393 s on 32 vCPUs (AMD EPYC).", "LAK transmission in our DFT code (235 atoms): 2,791 s on 32 vCPUs (AMD EPYC)."]}